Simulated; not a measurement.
{"formula": "K3Na(SO4)2", "space_group": "P-3m1", "property": "electric field gradients and quadrupole couplings", "method": {"name": "r²SCAN", "program": "dft", "known_error": "In our tests on 74 crystals, 83 quadrupole couplings of various elements lay typically 10% from the measured ones, and within 25% four times in five, though small ones can be far off."}, "notes": ["The gradients are for atoms at rest. Vzz is the tensor's principal value of largest size. A coupling is the size of eQVzz/h, for the isotope's tabulated quadrupole moment Q (Stone, IAEA, INDC(NDS)-0833, 2021). A site's number counts its element's sites in the structure's order.", "The remaining notes are on the crystal's structure and ground state.", "The gap in r²SCAN is typically 20 to 30% too narrow, by our tests."], "structure": {"cell": {"a": 5.661, "c": 7.289}, "sites": [["K", "1a", 0, 0, 0], ["K", "2d", "1/3", "2/3", 0.3257], ["Na", "1b", 0, 0, 0.5], ["S", "2d", "1/3", "2/3", 0.7682], ["O", "2d", "1/3", "2/3", 0.9689], ["O", "6i", 0.191, 0.809, 0.6961]], "relaxed_in": "r²SCAN", "starting_structure": "a measured one from the Crystallography Open Database"}, "values": {"sites": {"K1": {"Vzz_1e21_V_per_m2": -1.27, "asymmetry": 0.0, "isotope": "39K", "quadrupole_coupling_size_MHz": 1.85, "highest_NQR_line_MHz": 0.926}, "K2": {"Vzz_1e21_V_per_m2": 0.31, "asymmetry": 0.0, "isotope": "39K", "quadrupole_coupling_size_MHz": 0.452, "highest_NQR_line_MHz": 0.226}, "Na": {"Vzz_1e21_V_per_m2": -0.039, "asymmetry": 0.0, "Vzz_axis": "along c", "isotope": "23Na", "quadrupole_coupling_size_MHz": 0.099, "highest_NQR_line_MHz": 0.049}, "S": {"Vzz_1e21_V_per_m2": -1.52, "asymmetry": 0.0, "isotope": "33S", "quadrupole_coupling_size_MHz": 2.55, "highest_NQR_line_MHz": 1.27}, "O1": {"Vzz_1e21_V_per_m2": 13.1, "asymmetry": 0.0, "isotope": "17O", "quadrupole_coupling_size_MHz": 8.09, "highest_NQR_line_MHz": 2.43}, "O2": {"Vzz_1e21_V_per_m2": 13.4, "asymmetry": 0.01, "isotope": "17O", "quadrupole_coupling_size_MHz": 8.32, "highest_NQR_line_MHz": 2.5}}}, "ground_state": {"method": "r²SCAN", "program": "dft", "energy_above_hull_meV_per_atom": 0, "magnetic_order": "none"}, "run_times": {"this_property": ["r²SCAN single point with electric field gradients (14 atoms, 240 k-points): 11 s on 4 vCPUs (AMD EPYC)."]}}